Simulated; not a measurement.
{"formula": "SrAg2SnSeS3", "space_group": "P1", "property": "spin–orbit splittings at the band edges", "method": {"name": "r²SCAN with spin–orbit coupling", "program": "dft", "known_error": "In our tests on 11 semiconductors with no atom heavier than tellurium, r²SCAN's split-off energies were typically 5% under the measured ones (in Carrier and Wei, arXiv:cond-mat/0403409), while its gaps are usually too narrow, and its spin splittings have had only one test against measurement (Sakano et al., arXiv:1205.3005)."}, "notes": ["The bands, and so the gap, were made self-consistent with spin–orbit coupling, with no atom moved.", "Coordinates of k are in the reciprocal axes of the conventional cell.", "The remaining notes are on the crystal's structure and ground state.", "r²SCAN+rVV10 puts Cu's and Ag's filled d levels too high, so such a compound's gap is typically 0.6 to 1.1 eV too narrow, and can close."], "caution": "Some of these results are doubtful; see the notes after them.", "values": {"r²SCAN_gap_without_the_coupling_eV": 0.45, "r²SCAN_gap_with_the_coupling_eV": 0.44, "valence_top_at": "zone-boundary point k = (0.5, 0.5, −0.5)", "conduction_bottom_at": "Γ", "valence_spin_splitting_meV": 0, "valence_spin_splitting_coefficient_α_eV_Å": "under 0.05", "conduction_spin_splitting_meV": 0, "conduction_spin_splitting_coefficient_α_eV_Å": 0.09}, "structure": {"cell": {"a": 6.285, "b": 6.317, "c": 6.347, "alpha": 111.69, "beta": 113.09, "gamma": 103.3}, "sites": [["Ag", "1a", 0, 0, 0], ["Ag", "1a", 0.3934, 0.3636, -0.0029], ["Sr", "1a", 0.193, 0.6754, 0.5077], ["Sn", "1a", 0.6808, 0.1618, 0.4901], ["Se", "1a", 0.0678, 0.551, 0.9087], ["S", "1a", 0.3046, 0.1856, 0.489], ["S", "1a", 0.6654, 0.1482, 0.1009], ["S", "1a", 0.7125, 0.7953, 0.5051]], "relaxed_in": "r²SCAN+rVV10", "starting_structure": "a calculated one from the Open Quantum Materials Database"}, "ground_state": {"method": "r²SCAN+rVV10", "program": "dft", "energy_above_hull_meV_per_atom": 29, "magnetic_order": "none"}, "notes_on_the_results": {"notes": ["r²SCAN's gap with the coupling, 0.44 eV, is well under HSE06's with spin–orbit coupling, 0.94, which can make the spin splittings many times too large.", "Without the coupling, neither edge is a threefold level that lies clear of the other bands, so no split-off energy is given.", "Spins at the valence edge: the band's two branches lie within 1 meV of each other. Near the zone-boundary point k = (0.5, 0.5, −0.5) they have no splitting that is linear in k, or one with a coefficient under 0.05 eV Å. The fit gives about 0.044, which is too small to be resolved here.", "Spins at the conduction edge: the band's two branches lie within 1 meV of each other. Near Γ they part by 2αk, with a linear coefficient α of 0.09 eV Å roughly along [3 −1 2], 0.07 along [2 1 −2], and next to nothing at right angles to both. The spins circle round the point at right angles to k, in Rashba's pattern. Their component along any one axis makes up at most 65% of their squared length, with each direction of k weighted by its splitting squared. Rashba's pattern makes up 93% of the spins' squared length, with the same weights."]}, "run_times": {"this_property": ["r²SCAN single point (8 atoms, 4×4×4 k-mesh): 13 s on 4 vCPUs (AMD EPYC).", "r²SCAN single point (8 atoms, 6×6×6 k-mesh): 14 s on 16 vCPUs (AMD EPYC).", "r²SCAN single point with band energies (8 atoms, 5×5×5 k-mesh, bands at 373 k-points): 17 s on 16 vCPUs (AMD EPYC).", "r²SCAN single point with band energies (8 atoms, 5×5×5 k-mesh, bands at 30 k-points): 28 s on 4 vCPUs (AMD EPYC).", "r²SCAN+SOC single point with band energies (8 atoms, 96 k-points, with a search for the band edges over many further k-points): 43 s on 16 vCPUs (AMD EPYC).", "Together these used 22 vCPU-minutes."]}}